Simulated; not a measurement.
{"formula": "YScC", "space_group": "P3m1", "property": "Bader charges", "method": {"name": "r²SCAN+rVV10, with Bader's analysis of the density", "program": "our DFT code", "known_error": "In our tests on over 100 crystals, our DFT code's and VASP's mean charges of an element differed by 0.01 e in the median, and by about 0.3 e at most, in perchlorates, where our DFT code's match a calculation with all the electrons."}, "notes": ["A Bader charge is not an oxidation state: in a salt it's usually smaller, and in an alloy it also counts how the atoms share the space.", "Our own script averages the atoms' charges, and gives any maximum of the density on a bond between two like atoms of a non-metal or metalloid to those atoms.", "Electrons between the atoms, as in an electride, count as an atom's unless the density has a maximum there."], "structure": {"cell": {"a": 3.453, "c": 5.937}, "sites": [["Y", "1a", 0, 0, 0], ["Sc", "1b", "1/3", "2/3", 0.4341], ["C", "1c", "2/3", "1/3", 0.239]], "relaxed_in": "r²SCAN+rVV10", "starting_structure": "a calculated one from the Alexandria database"}, "values": {"mean_charges_e": {"Y": 1.23, "Sc": 1.16, "C": -2.39}, "mean_basin_volumes_Å3": {"Y": 21.9, "Sc": 19.0, "C": 20.4}}, "ground_state": {"method": "r²SCAN+rVV10", "program": "our DFT code", "energy_above_hull_meV_per_atom": 84, "magnetic_order": "none"}, "notes_on_the_results": {"notes": ["The remaining notes are on the crystal's structure and ground state.", "Another structure of this formula, one from Alexandria in space group C2/m, lies 72 meV per atom below the crystal."]}, "run_times": {"this_property": ["Our DFT code, r²SCAN+rVV10 single point with Bader charges (3 atoms, 3,993 k-points): 43 s on 4 vCPUs (Intel Xeon)."]}}